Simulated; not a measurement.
{"formula": "Y3Au4", "space_group": "R-3", "property": "electric field gradients and quadrupole couplings", "method": {"name": "r²SCAN", "program": "dft", "known_error": "These runs use's own PAW data, which differ from the ground state's."}, "notes": ["The gradients are for atoms at rest. Vzz is the tensor's principal value of largest size. A coupling is the size of eQVzz/h, for the isotope's tabulated quadrupole moment Q (Stone, IAEA, INDC(NDS)-0833, 2021). A site's number counts its element's sites in the structure's order.", "Spin–orbit coupling is left out, which can move the gradients at and beside Au. In our tests it moved some heavy elements' by next to nothing, and Bi's in Bi₂Se₃ by over half."], "caution": "Some of these results are doubtful; see the notes after them.", "structure": {"cell": {"a": 13.433, "c": 6.005}, "sites": [["Y", "18f", 0.0428, 0.2139, 0.2269], ["Au", "3a", 0, 0, 0], ["Au", "3b", 0, 0, 0.5], ["Au", "18f", 0.0552, 0.2728, 0.7094]], "relaxed_in": "r²SCAN", "starting_structure": "a guess, made by putting other elements into another crystal's structure, and relaxing or resizing it with learned potentials"}, "values": {"sites": {"Y": {"Vzz_1e21_V_per_m2": -1.57, "asymmetry": 0.92}, "Au1": {"Vzz_1e21_V_per_m2": -13.1, "asymmetry": 0.0, "Vzz_axis": "along c (towards a neighbouring Au)", "isotope": "197Au", "quadrupole_coupling_size_MHz": 174, "highest_NQR_line_MHz": 86.9}, "Au2": {"Vzz_1e21_V_per_m2": -9.55, "asymmetry": 0.0, "Vzz_axis": "along c (towards a neighbouring Au)", "isotope": "197Au", "quadrupole_coupling_size_MHz": 126, "highest_NQR_line_MHz": 63.2}, "Au3": {"Vzz_1e21_V_per_m2": 24.7, "asymmetry": 0.23, "Vzz_axis": "towards a neighbouring Y", "isotope": "197Au", "quadrupole_coupling_size_MHz": 327, "highest_NQR_line_MHz": 165}}}, "ground_state": {"method": "r²SCAN", "program": "dft", "energy_above_hull_meV_per_atom": 10, "magnetic_order": "none"}, "notes_on_the_results": {"notes": ["By Löwdin's projections in the DFT code, Au1's d orbitals hold 9.62 electrons, and dxy + dx²−y² − (dxz + dyz)/2 − dz² is −0.02, with z along the axis of Vzz; Au2's d orbitals hold 9.66 electrons, and dxy + dx²−y² − (dxz + dyz)/2 − dz² is −0.01, with z along the axis of Vzz; Au3's d orbitals hold 9.60 electrons, and dxy + dx²−y² − (dxz + dyz)/2 − dz² is +0.01, with z along the axis of Vzz. These counts move charge from anions to cations, so they compare only between sites with like neighbours, and to about 0.03 electron. A positive imbalance makes Vzz more positive, but uneven p orbitals, which aren't counted, often outweigh it.", "The gradient at Au1, Au2 and Au3 is less sure than the known error says. Those of linear gold(I) were 11 to 38% too small, and those of square-planar gold(III) up to 1.9 mm/s off, most of all where the measured one is near zero.", "At Y, a coarser mesh of k-points may change the gradient by up to a quarter, or by 0.04 × 10²¹ V/m² where it is small.", "Where the asymmetry is near 1, Vzz's sign and axis say little."]}, "run_times": {"this_property": ["r²SCAN single point with electric field gradients (14 atoms, 625 k-points): 2.9 min on 4 vCPUs (Intel Xeon).", "r²SCAN single point with electric field gradients on a coarser k-mesh as a check (14 atoms, 320 k-points): 1.8 min on 4 vCPUs (Intel Xeon).", "r²SCAN single point (14 atoms, 320 k-points): 22 s on 16 vCPUs (AMD EPYC).", "Together these used 25 vCPU-minutes."]}}